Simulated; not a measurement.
{"molecule": "Nb(O)Me3", "what": "The cross section and rate for the ionisation of trimethyloxoniobium by electrons, with its polarisability, in the gas", "formula": "C3H9NbO", "ligands": {"Me": "methyl"}, "about": "Each species is calculated as one molecule in vacuum, in its lowest form found. Molecules are chosen to fill series, and some have never been made.", "series": ["The ions of M(O)Me3, in the gas", "The ions of Nb(O)X3, in the gas", "The ions of Nb(O)Meₙ, in the gas"], "method": {"structure": "The lowest form found of the neutral, a singlet, from starts that the learned potential OrbMol-v2 proposed. It was relaxed in ωB97X-D3(BJ), in PySCF.", "cross_section": "The binary-encounter-Bethe (BEB) model of Kim and Rudd (Phys. Rev. A 50, 3954), a formula with no fitted constant, on the binding and kinetic energies of Hartree–Fock orbitals from PySCF 2.15.1. Those are in def2-TZVP. The level with the largest share (91%) of the orbital that ωB97X-D3(BJ)'s ion lacks is moved to ωB97M-V's vertical ionisation energy, as is any that lies above that, and the others keep Hartree–Fock's energies, which are often too deep. The rates depend strongly on those levels, so they're rougher than the peak. It's the total over all the ions that a collision gives, but leaves out excitation followed by autoionisation. Orbitals of like energies are listed together. Atoms beyond Ne have that basis uncontracted, and SBKJC core potentials, after Huo and Kim (Chem. Phys. Lett. 319, 576). Ionisation from those cores is left out.", "on_G₀W₀'s_levels": "The same sum, on ωB97X-D3(BJ)'s orbitals in that basis, with their binding energies from PySCF's G₀W₀ (density-fitted, by analytic continuation), and with no level moved. Each estimates a band of the photoelectron spectrum, without spin–orbit coupling, though beyond about 20 eV a real band often breaks up into satellites. Levels that DFT puts deeper than 40 eV only keep DFT's energies, and are marked so. A level's make-up is Löwdin's, in the free atoms' orbitals.", "dipole_and_polarisability": "ωB97M-V without its VV10 term, in PySCF, with all electrons in x2c-TZVPPall and diffuse functions. The polarisability is the electronic part alone, from the dipole in small static fields."}, "checks_against_measurements": ["On 1 measured peak cross section of a transition metal's compound, BEB on Hartree–Fock's levels is off by 0.30 Å² (2.0%), but that is too few to judge. BEB on G₀W₀'s levels is off by 9.7%.", "The rates, and the cross sections away from the peak, aren't checked.", "On 23 measured first photoelectron bands of transition metals' compounds (mostly closed shells), G₀W₀ is off by a mean of 0.25 eV (2.6%) and at most 0.7 eV, which passes the limit of 5% that was set beforehand. Their deeper levels aren't checked.", "On 16 measured polarisabilities (of hydrides, halides, three metallocenes and OsO4), ωB97M-V is off by a mean of 0.31 Å³ (3.6%), which passes the limit of 6% that was set beforehand, as do its trends. It had no case like this one, so this counts as unchecked."], "vertical_ionisation_energy_eV": {"ωB97M-V": 10.22, "PBE0-D3(BJ)": 9.88, "r²SCAN-D4": 9.63, "B2GP-PLYP-D3(BJ)": 9.95, "CCSD(T)": 10.12}, "Hartree–Fock_orbitals_[binding_eV,kinetic_eV,electrons]": [[11.4, 36.8, 4, "moved to the ionisation energy"], [11.6, 29.8, 2], [13.4, 49.9, 4], [13.8, 60.4, 2], [14.8, 25.9, 2], [15.3, 26.3, 10], [25.1, 33.3, 6], [32.1, 82.2, 2], [47.2, 45.6, 4], [48.6, 45.4, 2], [76.9, 31.0, 2], [305.0, 435.9, 6], [559.0, 794.6, 2]], "BEB_cross_section_Å²": {"12 eV": 0.457, "15 eV": 1.65, "20 eV": 5.1, "30 eV": 9.81, "50 eV": 13.7, "70 eV": 14.6, "100 eV": 14.4, "200 eV": 11.5, "500 eV": 6.84, "1000 eV": 4.16}, "its_peak": {"eV": 76, "Å²": 14.7}, "BEB_rate_coefficient_for_Maxwellian_electrons_m³_per_s": {"kT = 2 eV": {"value": 2.8e-16, "with_the_methods'_highest_and_lowest_ionisation_energies": [2.8e-16, 3.7e-16]}, "kT = 3 eV": {"value": 2.5e-15, "with_the_methods'_highest_and_lowest_ionisation_energies": [2.5e-15, 3e-15]}, "kT = 5 eV": {"value": 1.8e-14, "with_the_methods'_highest_and_lowest_ionisation_energies": [1.8e-14, 1.9e-14]}, "kT = 10 eV": {"value": 9.7e-14, "with_the_methods'_highest_and_lowest_ionisation_energies": [9.7e-14, 1e-13]}}, "on_G₀W₀'s_levels": {"G₀W₀_levels_[binding_eV,kinetic_eV,electrons,make-up]": [[10.3, 38.2, 4, "59% C 2p, 21% Nb 4d"], [10.6, 31.2, 2, "72% C 2p"], [12.1, 51.3, 4, "60% O 2p, 21% Nb 4d"], [12.1, 61.8, 2, "61% O 2p"], [13.8, 26.5, 2, "58% C 2p, 39% H 1s"], [14.2, 26.7, 10, "54% C 2p, 33% H 1s"], [21.9, 34.1, 6, "52% C 2s, 41% H 1s"], [26.7, 84.1, 2, "80% O 2s"], [42.0, 45.4, 4, "97% Nb 4p", "DFT's"], [43.0, 45.1, 2, "90% Nb 4p", "DFT's"], [67.4, 31.1, 2, "94% Nb 4s", "DFT's"], [279.0, 435.5, 6, "99% C 1s", "DFT's"], [522.7, 793.8, 2, "100% O 1s", "DFT's"]], "BEB_cross_section_Å²": {"12 eV": 0.557, "15 eV": 2.41, "20 eV": 6.33, "30 eV": 11.6, "50 eV": 15.7, "70 eV": 16.6, "100 eV": 16.1, "200 eV": 12.8, "500 eV": 7.55, "1000 eV": 4.58}, "its_peak": {"eV": 74, "Å²": 16.6}, "BEB_rate_coefficient_for_Maxwellian_electrons_m³_per_s": {"kT = 2 eV": 3.7e-16, "kT = 3 eV": 3.3e-15, "kT = 5 eV": 2.2e-14, "kT = 10 eV": 1.2e-13}, "agreement": "Its first level, at 10.25 eV, is within 1% of ωB97M-V's vertical ionisation energy without its spin–orbit shift. Its peak is 13% above that on Hartree–Fock's levels, and its rate at kT = 3 eV is 29% above theirs."}, "in_ωB97M-V": {"dipole_moment_D": 2.77, "mean_polarisability_Å³": 12.9}, "atoms_in_ωB97X-D3(BJ)_Å": "Nb 0.000 0.000 0.000; O -0.953 -1.286 0.527; C 1.734 -0.835 -0.956; H 2.155 -0.119 -1.687; H 1.548 -1.794 -1.465; H 2.499 -1.010 -0.176; C -1.176 1.151 -1.382; H -2.257 1.142 -1.172; H -0.825 2.200 -1.407; H -1.025 0.721 -2.391; C 0.539 1.160 1.727; H -0.234 1.941 1.862; H 0.600 0.581 2.662; H 1.506 1.670 1.559", "run_times": ["ωB97X-D3(BJ) relaxations of a neutral species, with its vibrations, and its single points in four functionals and with spin–orbit coupling, and its ions at that structure, its Hartree–Fock orbitals and its dipole in small fields, in PySCF (14 atoms): 936 s on 8 vCPUs (AMD EPYC).", "ωB97X-D3(BJ) single points of a neutral and its cation, with the neutral's Hartree–Fock orbitals and G0W0 levels, in PySCF (14 atoms): 47 s on 4 vCPUs (Intel Xeon)."]}